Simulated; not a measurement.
{"formula": "Sc2S3", "space_group": "Fddd", "property": "point defect", "of": {"defect": "Mn on Sc's site", "site": ["Sc", "16g", 0.125, 0.125, 0.0414]}, "method": {"name": "r²SCAN supercell at one k-point, searched from several starting structures in PBEsol, corrected for its size, and set against HSE06's band edges", "program": "VASP 6.6.1, with our DFT code for the band edges and the permittivity, and pydefect 0.10.1 for the correction", "known_error": "Twenty-nine levels of Ti to Cu, nearly all in tetrahedral semiconductors, were 0.2 eV from measured ones on average, but both in gaps of over 3.5 eV were 0.8 too high; formation energies were 0.5 eV off for Schottky and Frenkel pairs, nearly all in halides, and a like calculation of neutral oxygen vacancies was 0.8 eV off."}, "notes": ["Where Mn has a partly filled d or f shell, its levels are less sure, since r²SCAN misplaces such a shell.", "Only the nearest neighbours are listed, so longer bonds may be left out.", "The remaining notes are on the crystal's structure and ground state.", "The gap in r²SCAN is typically 20 to 30% too narrow, by our tests."], "caution": "Some of these results are doubtful; see the notes after them.", "values": {"host_band_gap_eV": 1.99, "stable_charges": [1, 0, -1], "transition_levels": [{"charges": "+1/0", "above_valence_band_eV": 0.7, "below_conduction_band_eV": 1.29}, {"charges": "0/-1", "above_valence_band_eV": 1.19, "below_conduction_band_eV": 0.81}], "formation_energy_with_fermi_level_at_valence_band_top_eV": {"+1": -0.21, "0": 0.49, "-1": 1.67}, "formation_energy_with_fermi_level_in_mid_gap_eV": 0.49, "growth_for_these_energies": {"favours_the_defect": "most", "chemical_potentials_from_elements_at_0_K_eV": {"Mn": -2.33, "Sc": -5.48}, "in_equilibrium_with": ["solid MnS₂ (structure by analogy)", "solid MnSc₂S₄ from the Materials Project"]}, "unpaired_electrons": {"+1": 3, "0": 4, "-1": 5}, "capture_of_a_carrier": {"charge_before": -1, "captures": "hole", "zero_phonon_line_eV": 1.18, "relaxation_energy_eV": 0.5, "mean_phonon_energy_meV": 32, "huang_rhys_factor": 15.5, "classical_barrier_to_nonradiative_capture_eV": 0.24, "emission_peak_if_radiative_eV": 0.69, "emission_width_at_300_K_eV": 0.4}}, "structure": {"origin_choice": 2, "cell": {"a": 7.414, "b": 10.418, "c": 22.121}, "sites": [["Sc", "16g", 0.125, 0.125, 0.0414], ["Sc", "16g", 0.125, 0.125, 0.3775], ["S", "16e", 0.3654, 0.125, 0.125], ["S", "32h", 0.1166, 0.3702, 0.2056]], "relaxed_in": "r²SCAN", "starting_structure": "a calculated one from the Materials Project"}, "ground_state": {"method": "r²SCAN", "program": "our DFT code", "energy_above_hull_meV_per_atom": 0, "magnetic_order": "none"}, "notes_on_the_results": {"notes": ["Charges from +4 to −2 were calculated, in a supercell of 60 atoms whose images lie 10.4 Å apart. There, at one mean-value k-point, away from Γ, VASP relaxed 39 defect structures with PBEsol, and then, with r²SCAN, the best at each charge that the defect held. A relaxation stops, often at its first step in the second functional, once it is predicted to gain under 4 meV more in the first or 8 meV in the second, and that gain is counted. One that runs out of steps may have up to 50 meV left. The size correction (after Kumagai and Oba) uses a static permittivity of 19 to 20 by axis. Of two sites it is on the one that is lowest at a charge of +4, by 0.26 eV in PBEsol. Its other charges were started only there, and on another site its levels may differ.", "Aligned by the mean electrostatic potential, HSE06's valence-band top lies 0.31 eV below r²SCAN's, and its conduction-band bottom 0.29 eV above r²SCAN's, whose gap is 1.39 eV with the supercell's settings. Unless it is said below, a deep level stays put while those edges move, so its depth changes by that edge's shift.", "At a charge of +1, with three unpaired electrons and 89% of the atoms' spin on one Mn, it has 6 S at 2.34 to 2.53 Å, where Sc had 6 S at 2.56 to 2.61 Å. At a charge of 0, with four unpaired electrons and 94% of the atoms' spin on one Mn, it has 6 S at 2.37 to 2.67 Å, where Sc had 6 S at 2.56 to 2.61 Å. At a charge of −1, with five unpaired electrons and 94% of the atoms' spin on one Mn, it has 6 S at 2.53 to 2.74 Å, where Sc had 6 S at 2.56 to 2.61 Å.", "At a charge of −1 the defect can capture a hole from the valence-band top, which frees 1.18 eV. The atoms then move, by 1.8 amu^½ Å in mass-weighted distance, and give 0.50 eV to phonons, so the emission peaks at 0.69 eV. Of that relaxation, 0.15 eV is the correction for the cell's size, mostly for the ions' polarisation beyond it. The motion and its forces are only those within the cell. By the forces that set off that motion, the phonons' mean energy is 32 meV, and so the Huang–Rhys factor is 15. That makes the band 0.30 eV wide at half its height in the cold, and 0.40 eV at 300 K. The two states' parabolas cross 0.24 eV up, which is the classical barrier to capture without light. Any error in HSE06's gap passes into these energies. Stiff modes rule the phonons' mean energy, so the Huang–Rhys factor is a lower bound. This isn't the light of a transition within Mn's own d or f shells, which wasn't calculated. In our tests in GaN, this method's emission peaks were 0.15 to 0.9 eV too low.", "With the Fermi level at the valence-band top, the formation energy is 2.55 eV at a charge of +4, 2.09 eV at +2 and 6.04 eV at −2. By these runs those charges are never stable, and in a larger cell the defect may not keep them.", "Elemental Mn is taken as antiferromagnetic, body-centred cubic δ-Mn. That came out below α-Mn, the real form at room temperature, in the collinear magnetic orders that we calculated. With the Fermi level less than 0.21 eV above the valence-band top, or less than 0.32 eV below the conduction-band bottom, its energy is below zero, so it would form until it had pushed the Fermi level back."]}, "run_times": {"this_property": ["Our DFT code, r²SCAN single point (20 atoms, 24 k-points): 10 s on 4 vCPUs (AMD EPYC).", "Our DFT code, HSE06 single point (20 atoms, 48 k-points): 1.7 min on 32 vCPUs (AMD EPYC).", "Our DFT code, r²SCAN single point with band energies (20 atoms, 63 k-points, bands at 4 k-points): 13 s on 4 vCPUs (AMD EPYC).", "Our DFT code, r²SCAN DFPT Γ-point phonons, permittivity and Born charges with their ground state (20 atoms, 48 k-points, further k-points of its own for the field's response): 70 s on 16 vCPUs (AMD EPYC).", "pydefect, finite-size charge corrections, 39 runs: 2 to 3 s each on 4 vCPUs (AMD EPYC), summing to 98 s.", "Its runs, timed or not, include those on the perfect crystal, and any on an element, but not those behind its hull of competing phases."]}}